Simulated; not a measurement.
{"material": "amorphous B₀.₈Hf₀.₂O₁.₆ on monolayer MoTe₂", "family": "amorphous insulators on monolayer channels", "design": {"channel": "MoTe2", "host": "B", "guest": "Hf", "share": 0.2, "nitrogen": 0}, "what": "one cell of amorphous B₀.₈Hf₀.₂O₁.₆", "formula": "Hf9B36O72", "method": "Quenched from the melt with the learned potential PET-MAD, which also gave the vibrations, and relaxed with its cell in r²SCAN (our DFT code). The gap with vibrations is from one snapshot, so its difference from the gap at rest is noisy. A gap is at Γ. It passes over one filled level for every 20 anions, and up to as many empty ones that are spread over fewer than ten atoms. The optical permittivity is from r²SCAN in VASP.", "check_against_measurements": {"summary": "This method failed its check, against 20 barriers for holes by photoemission on MoS₂ and WS₂ of one or more layers. A change of insulator was 1.31 eV off (root mean square), where 0.5 was allowed and predicting no change gives 1.28. The values were 1.0 eV off, and the worst, one each of TiO₂ and ZnO, 2.5 eV. Three changes of channel on silica were 0.95 eV off, against 0.57. Six conduction edges by internal photoemission were from 0.4 eV too low to 1.4 eV too high. These figures are from before hydrogen was tethered to the anions in the melt. The channel's gap, which the barrier for electrons subtracts, is unchecked, as are the density, the permittivity and the bonds.", "properties": {}}, "caveats": ["By our own rule, a cell is partly crystallised if its cations' strongest Bragg peak is over half a perfect crystal's. Glassy ones have 0.15 to 0.4 of it, and some lie between.", "The hybrid's gaps of these glasses can miss those of real films by about 2 eV either way. Silica's is 9.9 eV against a measured 8.9 (Afanas'ev and Stesmans, 2000)."], "quench_ps": 14.4, "partly_crystallised": false, "density_g_cm3": 3.149, "optical_permittivity_zz": 2.305, "gap_ev": {"r2scan": 5.938, "hse06": 7.067, "dielectric_dependent_pbe0": 9.593, "dielectric_dependent_pbe0_with_vibrations": 9.125}, "cations": {"B": {"anions_around": 3.028, "median_bond_angstrom": 1.366}, "Hf": {"anions_around": 5.889, "median_bond_angstrom": 2.064}}, "largest_force_left_ev_angstrom": 0.045, "structure_from_learned_potential": {"lattice_angstrom": [[11.812, 0.0, 0.0], [0.0, 11.812, 0.0], [0.0, 0.0, 11.812]], "sites_fractional": [["O", 0.5046, 0.9225, 0.0465], ["O", 0.5207, 0.0182, 0.6285], ["O", 0.425, 0.1236, 0.7682], ["O", 0.8105, 0.7917, 0.9214], ["O", 0.7141, 0.2746, 0.4534], ["O", 0.9125, 0.2547, 0.4733], ["O", 0.3897, 0.9672, 0.8918], ["B", 0.622, 0.677, 0.4666], ["O", 0.2841, 0.4143, 0.2393], ["O", 0.7791, 0.8776, 0.7005], ["O", 0.6009, 0.1801, 0.02], ["O", 0.2405, 0.0483, 0.7957], ["O", 0.3623, 0.2864, 0.9499], ["O", 0.0999, 0.5696, 0.7014], ["B", 0.3232, 0.5131, 0.584], ["O", 0.2152, 0.4819, 0.5588], ["B", 0.4534, 0.8029, 0.4183], ["B", 0.1122, 0.5058, 0.6069], ["O", 0.7005, 0.3745, 0.2747], ["Hf", 0.7572, 0.9349, 0.8512], ["O", 0.123, 0.703, 0.3292], ["B", 0.6596, 0.2964, 0.3553], ["Hf", 0.1936, 0.8541, 0.3037], ["B", 0.3634, 0.6754, 0.8908], ["B", 0.5289, 0.9683, 0.526], ["O", 0.4844, 0.3757, 0.1336], ["B", 0.2885, 0.1894, 0.4695], ["O", 0.7516, 0.9801, 0.0554], ["O", 0.0535, 0.0801, 0.8411], ["B", 0.0142, 0.0379, 0.2167], ["B", 0.9871, 0.5834, 0.737], ["B", 0.6603, 0.5349, 0.9266], ["O", 0.2741, 0.3911, 0.8011], ["O", 0.7625, 0.5414, 0.8752], ["Hf", 0.9911, 0.3855, 0.4123], ["Hf", 0.6081, 0.0501, 0.1214], ["B", 0.0443, 0.6644, 0.0679], ["O", 0.0584, 0.1402, 0.2471], ["O", 0.5332, 0.7184, 0.4059], ["O", 0.9404, 0.674, 0.0207], ["B", 0.1015, 0.6087, 0.271], ["O", 0.806, 0.355, 0.8129], ["B", 0.4883, 0.519, 0.4353], ["O", 0.9432, 0.2199, 0.7519], ["O", 0.5511, 0.9208, 0.2613], ["B", 0.4964, 0.9465, 0.929], ["O", 0.1806, 0.1451, 0.418], ["O", 0.0671, 0.9395, 0.2434], ["O", 0.9113, 0.8591, 0.0826], ["B", 0.2209, 0.0408, 0.4755], ["B", 0.1855, 0.4101, 0.2868], ["B", 0.3166, 0.4968, 0.7922], ["B", 0.3536, 0.0455, 0.8151], ["O", 0.8552, 0.0684, 0.8509], ["O", 0.4956, 0.4785, 0.3301], ["O", 0.1936, 0.9363, 0.4546], ["O", 0.6795, 0.0677, 0.2718], ["B", 0.564, 0.3222, 0.6963], ["O", 0.6204, 0.712, 0.7364], ["O", 0.4403, 0.1301, 0.1849], ["B", 0.8581, 0.9607, 0.1001], ["B", 0.2769, 0.301, 0.8756], ["O", 0.8718, 0.4661, 0.3359], ["O", 0.5526, 0.2166, 0.6483], ["O", 0.1857, 0.229, 0.869], ["O", 0.5768, 0.4083, 0.617], ["B", 0.8072, 0.264, 0.5195], ["B", 0.1606, 0.1222, 0.8343], ["O", 0.361, 0.5326, 0.6906], ["O", 0.9446, 0.4969, 0.8013], ["O", 0.1165, 0.5005, 0.322], ["O", 0.5964, 0.5574, 0.4904], ["O", 0.3683, 0.7996, 0.3402], ["Hf", 0.5258, 0.3168, 0.9722], ["O", 0.6351, 0.4613, 0.0145], ["B", 0.5477, 0.6798, 0.8143], ["O", 0.3102, 0.975, 0.2166], ["B", 0.8369, 0.4649, 0.8287], ["O", 0.3923, 0.529, 0.4928], ["O", 0.2617, 0.7749, 0.1558], ["Hf", 0.7705, 0.7147, 0.6627], ["O", 0.9127, 0.0425, 0.1602], ["O", 0.5567, 0.2548, 0.3365], ["O", 0.7382, 0.5373, 0.6343], ["Hf", 0.436, 0.8202, 0.1739], ["O", 0.0608, 0.6019, 0.1637], ["B", 0.7705, 0.47, 0.2837], ["O", 0.5042, 0.6711, 0.1548], ["O", 0.5725, 0.6057, 0.9017], ["B", 0.6132, 0.9955, 0.3315], ["O", 0.0194, 0.4644, 0.552], ["B", 0.9495, 0.1235, 0.8163], ["O", 0.3457, 0.2751, 0.4336], ["O", 0.1271, 0.3099, 0.3188], ["O", 0.4573, 0.8788, 0.5041], ["O", 0.5915, 0.9579, 0.8696], ["O", 0.4392, 0.7217, 0.8179], ["O", 0.7141, 0.7275, 0.5011], ["B", 0.3358, 0.0852, 0.2086], ["B", 0.2387, 0.7382, 0.0491], ["B", 0.6453, 0.4956, 0.5929], ["B", 0.8843, 0.7749, 0.006], ["O", 0.3191, 0.569, 0.8833], ["B", 0.849, 0.2829, 0.7316], ["O", 0.3049, 0.0947, 0.5384], ["O", 0.2622, 0.1774, 0.2358], ["Hf", 0.5728, 0.5203, 0.1768], ["O", 0.3333, 0.7416, 0.982], ["O", 0.9273, 0.6729, 0.7029], ["O", 0.1358, 0.7081, 0.0101], ["Hf", 0.4112, 0.2954, 0.2666], ["B", 0.1534, 0.1863, 0.2959], ["O", 0.7894, 0.2752, 0.6333], ["O", 0.7248, 0.5634, 0.2353], ["B", 0.5006, 0.1195, 0.6805], ["O", 0.6047, 0.004, 0.4461], ["O", 0.5555, 0.3444, 0.8081]]}, "structure_after_r2scan": {"lattice_angstrom": [[11.989, 0.075, -0.126], [0.075, 11.631, -0.276], [-0.126, -0.276, 11.908]], "sites_fractional": [["O", 0.5022, 0.9194, 0.0417], ["O", 0.5236, 0.0094, 0.6304], ["O", 0.4216, 0.1231, 0.7621], ["O", 0.8136, 0.7891, 0.9112], ["O", 0.7117, 0.286, 0.4446], ["O", 0.9086, 0.2601, 0.4522], ["O", 0.3905, 0.9727, 0.8881], ["B", 0.6145, 0.6711, 0.4738], ["O", 0.281, 0.4176, 0.2391], ["O", 0.7796, 0.8855, 0.7047], ["O", 0.5996, 0.1788, 0.0299], ["O", 0.2398, 0.0571, 0.7992], ["O", 0.3666, 0.2881, 0.943], ["O", 0.0938, 0.5617, 0.7078], ["B", 0.3175, 0.5203, 0.5813], ["O", 0.21, 0.4922, 0.556], ["B", 0.4544, 0.794, 0.4111], ["B", 0.1083, 0.5076, 0.6064], ["O", 0.6988, 0.3834, 0.2698], ["Hf", 0.7547, 0.9386, 0.8571], ["O", 0.121, 0.7063, 0.3302], ["B", 0.6597, 0.3035, 0.3448], ["Hf", 0.1965, 0.8529, 0.3051], ["B", 0.371, 0.6803, 0.8982], ["B", 0.5275, 0.9616, 0.5247], ["O", 0.4775, 0.3805, 0.1316], ["B", 0.301, 0.1963, 0.4638], ["O", 0.7522, 0.9772, 0.06], ["O", 0.0569, 0.0912, 0.8546], ["B", 0.0156, 0.0363, 0.2211], ["B", 0.9812, 0.5739, 0.7393], ["B", 0.666, 0.5246, 0.9363], ["O", 0.2873, 0.3921, 0.7917], ["O", 0.7675, 0.5222, 0.8894], ["Hf", 0.9901, 0.3895, 0.4016], ["Hf", 0.6066, 0.0453, 0.1239], ["B", 0.0458, 0.6612, 0.0586], ["O", 0.0606, 0.1409, 0.2509], ["O", 0.5338, 0.7072, 0.3994], ["O", 0.9451, 0.6709, 0.0057], ["B", 0.0972, 0.6129, 0.2655], ["O", 0.8118, 0.3379, 0.8075], ["B", 0.4804, 0.5183, 0.4385], ["O", 0.9311, 0.1874, 0.7353], ["O", 0.5445, 0.9175, 0.2562], ["B", 0.4954, 0.9507, 0.9279], ["O", 0.1921, 0.151, 0.4165], ["O", 0.0708, 0.9377, 0.2445], ["O", 0.9162, 0.8597, 0.0732], ["B", 0.2337, 0.0484, 0.4738], ["B", 0.1841, 0.4128, 0.2844], ["B", 0.3235, 0.5008, 0.7873], ["B", 0.3527, 0.0503, 0.8132], ["O", 0.8637, 0.0627, 0.8701], ["O", 0.4916, 0.4768, 0.3327], ["O", 0.204, 0.9424, 0.4549], ["O", 0.6764, 0.0588, 0.2761], ["B", 0.5645, 0.3195, 0.7047], ["O", 0.6313, 0.7285, 0.7664], ["O", 0.4358, 0.127, 0.1801], ["B", 0.8593, 0.9594, 0.1017], ["B", 0.2823, 0.3078, 0.8697], ["O", 0.8706, 0.4745, 0.3314], ["O", 0.5585, 0.2096, 0.6571], ["O", 0.1854, 0.2452, 0.866], ["O", 0.5682, 0.4045, 0.6262], ["B", 0.8082, 0.271, 0.5043], ["B", 0.1608, 0.1333, 0.839], ["O", 0.3579, 0.5413, 0.6873], ["O", 0.9406, 0.4862, 0.7985], ["O", 0.1087, 0.5028, 0.3109], ["O", 0.5842, 0.5539, 0.5021], ["O", 0.3706, 0.7949, 0.3324], ["Hf", 0.5276, 0.3152, 0.9766], ["O", 0.6377, 0.4579, 0.0253], ["B", 0.5596, 0.6833, 0.8337], ["O", 0.3092, 0.9719, 0.2132], ["B", 0.8382, 0.4502, 0.8301], ["O", 0.3834, 0.5315, 0.4902], ["O", 0.2544, 0.767, 0.1569], ["Hf", 0.7672, 0.7171, 0.675], ["O", 0.9118, 0.0403, 0.1695], ["O", 0.5614, 0.2563, 0.3184], ["O", 0.7212, 0.5401, 0.6502], ["Hf", 0.4276, 0.821, 0.1644], ["O", 0.0566, 0.6099, 0.1583], ["B", 0.7674, 0.4809, 0.2852], ["O", 0.4978, 0.6693, 0.1501], ["O", 0.5818, 0.5983, 0.9076], ["B", 0.6064, 0.991, 0.331], ["O", 0.0185, 0.4657, 0.5454], ["B", 0.9499, 0.1151, 0.8222], ["O", 0.3559, 0.2808, 0.4275], ["O", 0.1317, 0.3128, 0.3207], ["O", 0.4597, 0.8691, 0.5014], ["O", 0.5912, 0.9699, 0.8769], ["O", 0.4523, 0.7272, 0.8389], ["O", 0.7009, 0.7251, 0.5167], ["B", 0.334, 0.0834, 0.2052], ["B", 0.2354, 0.7331, 0.0484], ["B", 0.6318, 0.4944, 0.6045], ["B", 0.8886, 0.7731, 0.9945], ["O", 0.3287, 0.5727, 0.8822], ["B", 0.8503, 0.2678, 0.7194], ["O", 0.3207, 0.104, 0.5325], ["O", 0.2609, 0.1771, 0.2325], ["Hf", 0.5692, 0.5228, 0.1835], ["O", 0.3308, 0.7483, 0.9874], ["O", 0.9213, 0.6641, 0.7057], ["O", 0.1385, 0.6955, 0.0025], ["Hf", 0.4113, 0.2986, 0.2616], ["B", 0.1577, 0.1881, 0.2958], ["O", 0.799, 0.2799, 0.6179], ["O", 0.7167, 0.5768, 0.2482], ["B", 0.5026, 0.1139, 0.6828], ["O", 0.5945, 0.0025, 0.4444], ["O", 0.5618, 0.3444, 0.8163]]}, "run_times": ["r²SCAN and HSE06 on the channel in our DFT code, 2 runs (3 to 12 atoms): 17 to 235 s each on 16 vCPUs (AMD EPYC, Intel Xeon).", "melt, quench and vibrations of the glass with PET-MAD, 6 runs (117 atoms): 2,475 to 3,810 s each on 4 vCPUs (AMD EPYC).", "r²SCAN relaxation of the glass in our DFT code, 6 runs (117 atoms): 193 to 796 s each on 16 vCPUs (AMD EPYC).", "levels of the glass in our DFT code, once with HSE06 and twice with dielectric-dependent PBE0, 6 runs (117 atoms): 282 to 565 s each on 16 vCPUs (AMD EPYC, Intel Xeon).", "melt and quench of the film with PET-MAD, 16 runs (181 atoms): 1,785 to 5,230 s each on 4 vCPUs (AMD EPYC, Intel Xeon).", "relaxation of the sheet on the film with PET-MAD and D3, 16 runs (217 atoms): 656 to 1,534 s each on 4 vCPUs (AMD EPYC).", "r²SCAN+rVV10 relaxation of the stack in our DFT code, 16 runs (217 atoms): 129 to 228 s each on 16 vCPUs (AMD EPYC, Intel Xeon)."]}